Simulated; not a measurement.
{"formula": "BaCr10S16", "space_group": "P-1", "property": "effective masses", "method": {"name": "r²SCAN without spin–orbit coupling or phonons, as the bare bands' conductivity masses, averaged over each edge's carriers at 300 K", "program": "The DFT code and BoltzTraP2 26.3.1", "known_error": "We have no test on magnets or on bands as narrow as its holes', whose masses depend strongly on the functional, and whose real carriers often hop as small polarons."}, "notes": ["A carrier's mass is the harmonic mean over directions.", "The distance to the next band is the least at one k-point, among the states within 0.1 eV of the edge.", "A density-of-states mass is that of one band with both spins which would hold as many carriers.", "The moments are held in their order, which a real crystal may have lost at 300 K. Another order, even of nearly the same energy, can halve or double a heavy mass.", "The calculated cell is nearly 2 copies of a smaller one. That folds the bands, so the next band can be the same one, brought from another wavevector.", "The remaining notes are on the crystal's structure and ground state.", "r²SCAN can choose the wrong magnetic order, or give one to a crystal that really has none."], "caution": "The crystal's structure or ground state is in some doubt; see the notes after the results.", "values": {"electron_mass_mₑ": 2.5, "electron_masses_by_direction_mₑ": {"at 20° from [11−1]": 2.1, "at 12° from [1−11]": 2.5, "at 16° from [011]": 3.1}, "electron_density_of_states_mass_mₑ": 3.1, "effective_density_of_conduction_states_at_300_K_per_cm3": 1.3e+20, "distance_to_the_next_conduction_band_of_its_spin_eV": 0.09, "distance_to_the_conduction_bottom_of_the_other_spin_eV": 0.01, "hole_mass_mₑ": 5.4, "hole_masses_by_direction_mₑ": {"at 3° from a": 3.9, "at 4° from the normal to the ab plane": 4.7, "at 12° from b": 11}, "hole_density_of_states_mass_mₑ": 8.0, "effective_density_of_valence_states_at_300_K_per_cm3": 5.7e+20, "distance_to_the_next_valence_band_of_its_spin_eV": 0.01, "distance_to_the_valence_top_of_the_other_spin_eV": 0.0}, "structure": {"cell": {"a": 6.909, "b": 9.1, "c": 9.274, "alpha": 71.96, "beta": 68.11, "gamma": 79.05}, "sites": [["Ba", "1a", 0, 0, 0], ["Cr", "1b", 0, 0, 0.5], ["Cr", "1f", 0.5, 0, 0.5], ["Cr", "2i", 0.1604, 0.3161, 0.5208], ["Cr", "2i", 0.1836, 0.5863, 0.8383], ["Cr", "2i", 0.3161, 0.4087, 0.1622], ["Cr", "2i", 0.3405, 0.6829, 0.4775], ["S", "2i", 0.0406, 0.5226, 0.6581], ["S", "2i", 0.1297, 0.8296, 0.325], ["S", "2i", 0.1585, 0.335, 0.0121], ["S", "2i", 0.2104, 0.8479, 0.6554], ["S", "2i", 0.2892, 0.1521, 0.3458], ["S", "2i", 0.338, 0.662, 0.9891], ["S", "2i", 0.3692, 0.1705, 0.675], ["S", "2i", 0.46, 0.4778, 0.3417]], "relaxed_in": "r²SCAN", "starting_structure": "a calculated one from the Materials Project"}, "ground_state": {"method": "r²SCAN", "program": "dft", "energy_above_hull_meV_per_atom": 0, "magnetic_order": "ferrimagnetic"}, "notes_on_the_results": {"notes": ["The remaining notes are on the crystal's structure and ground state.", "Its opposed Cr moments are equal, as in an antiferromagnet, and it counts as ferrimagnetic only because no symmetry relates their sites.", "In its magnetic order, a distortion shifts atoms by up to 0.06 Å, which is averaged out in the structure that is given.", "Without a U, the gap in r²SCAN of a compound with moments on an open d shell can be several times too narrow."]}, "run_times": {"this_property": ["r²SCAN single point with band energies, 7 runs (27 atoms, 80 k-points, spin-polarised): from 50 s (bands at 2 k-points) to 4.8 min (bands at 320 k-points) on 16 vCPUs (AMD EPYC), summing to 22 min.", "BoltzTraP2, band interpolation and Boltzmann transport (27 atoms, 20 bands, 572 irreducible k-points): 40 s on 4 vCPUs (AMD EPYC).", "Together these used 5.8 vCPU-hours."]}}